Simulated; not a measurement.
{"formula": "Cs2TcOF5", "space_group": "I4mm", "property": "electric field gradients and quadrupole couplings", "method": {"name": "r²SCAN", "program": "dft", "known_error": "In our tests on 74 crystals, none a known magnet or with a U, 83 quadrupole couplings lay typically 10% from the measured ones, but small ones can be far off, and in four salts with nearly degenerate d orbitals Fe's Mössbauer splittings were mostly 1.6 to 3 times too large."}, "notes": ["The gradients are for atoms at rest. Vzz is the tensor's principal value of largest size. A coupling is the size of eQVzz/h, for the isotope's tabulated quadrupole moment Q (Stone, IAEA, INDC(NDS)-0833, 2021). A site's number counts its element's sites in the structure's order.", "The remaining notes are on the crystal's structure and ground state.", "r²SCAN can choose the wrong magnetic order, or give one to a crystal that really has none."], "caution": "The crystal's structure or ground state is in some doubt; see the notes after the results.", "structure": {"cell": {"a": 6.387, "c": 9.234}, "sites": [["Cs", "4b", 0, 0.5, 0], ["Tc", "2a", 0, 0, 0.2418], ["O", "2a", 0, 0, 0.0542], ["F", "2a", 0, 0, 0.4598], ["F", "8c", 0.2139, 0.2139, 0.2574]], "relaxed_in": "r²SCAN", "starting_structure": "a calculated one from the Alexandria database"}, "values": {"sites": {"Cs": {"Vzz_1e21_V_per_m2": -1.33, "asymmetry": 0.12, "isotope": "133Cs", "quadrupole_coupling_size_MHz": 0.11, "highest_NQR_line_MHz": 0.024}, "Tc": {"Vzz_1e21_V_per_m2": 15.7, "asymmetry": 0.07, "isotope": "99Tc", "quadrupole_coupling_size_MHz": 48.8, "highest_NQR_line_MHz": 8.13}, "O": {"Vzz_1e21_V_per_m2": 9.72, "asymmetry": 0.75, "Vzz_axis": "at right angles to c", "isotope": "17O", "quadrupole_coupling_size_MHz": 6.02, "highest_NQR_line_MHz": 1.66}, "F1": {"Vzz_1e21_V_per_m2": 5.24, "asymmetry": 0.5}, "F2": {"Vzz_1e21_V_per_m2": 10.5, "asymmetry": 0.22}}}, "ground_state": {"method": "r²SCAN", "program": "dft", "energy_above_hull_meV_per_atom": 45, "magnetic_order": "ferromagnetic", "kind_of_order_is_decided_in_this_method": false}, "notes_on_the_results": {"notes": ["By Löwdin's projections, O's p orbital along the axis of Vzz holds 1.40 electrons, and the two across it 1.62 each on average. These counts move charge from anions to cations, so they compare only between sites with like neighbours, and to about 0.03 electron. In our tests such counts followed large changes of a gradient, but not always those of about 10%.", "The gradients are those of the magnetic state, whose order, uneven filling of the orbitals or slight distortion can give a site a gradient or an asymmetry that the structure's symmetry forbids. Where it makes a site's atoms differ, the largest is given. Vzz runs from +10.0 to +10.5 at F2. An NQR line leaves out the hyperfine field of that order, which would split it.", "The remaining notes are on the crystal's structure and ground state.", "The magnetic order is undecided, since the lowest states are too close to rank with confidence.", "The gap depends on the order: in r²SCAN and on the same k-points, another state, with opposed spins and no net moment, has a gap that is 0.06 eV wider.", "A distortion to a lower symmetry strains the crystal by up to 2.9% and shifts atoms by up to 0.07 Å, which is averaged out in the structure that is given.", "Without a U, the gap in r²SCAN of a compound with moments on an open d shell can be several times too narrow."]}, "run_times": {"this_property": ["r²SCAN single point with electric field gradients (9 atoms, 6×6×6 k-mesh, spin-polarised): 76 s on 4 vCPUs (Intel Xeon).", "r²SCAN single point (9 atoms, 6×6×6 k-mesh, spin-polarised): 80 s on 4 vCPUs (Intel Xeon).", "Together these used 10 vCPU-minutes."]}}